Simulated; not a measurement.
{"material": "amorphous Ge₄₉Ga₁₉Se₃₂", "family": "infrared chalcogenide glasses", "design": {"base": "Ge", "second": "Ga", "second_percent": 19, "third": "Se", "third_percent": 32, "fourth": null, "fourth_percent": 0}, "nominal_atomic_percent": {"Ga": 19.0, "Ge": 49.0, "Se": 32.0}, "method": "A learned potential (a NEP) cooled 6 melts of about 100 atoms (starting temperature 1200 K) at 0.7 K/ps, under 0.3 GPa, and another, PET-MAD, annealed them. r²SCAN+rVV10 then relaxed each glass's atoms and volume at 0 K. The melts were cooled under a load, which was chosen to bring six trial glasses near their measured densities. So fast a quench leaves more disorder than a real glass has, and the composition may really crystallise or unmix. The cells were relaxed in r²SCAN+rVV10 at one k-point, without spin, first by VASP and then more tightly by our DFT code, which moved a cell's atoms by up to 1.34 Å. The density, the neighbours, the spectrum and HSE06's levels are our DFT code's, of the cells as it left them. The moduli, the formation energy and any dielectric constant are VASP's, of the cells as VASP had left them. A cell counts as relaxed if no force is over 0.15 eV/Å. A learned potential proposes how the ions follow a strain or a field, and directions in which it slides are pinned. That can leave one cell's modulus a fifth too high. The moduli are Voigt's averages, an upper bound. Neighbours are counted within 0.4 Å of the sum of their covalent radii but not across four-membered rings, and their means are over the atoms. The mean bond length averages each kind of bond's median. The formation energy is from the elements' crystals and molecules, whose runs had their own cutoff and k-meshes, with no correction. The electrons' responses are plain r²SCAN's. The spectrum is our DFT code's, of independent electrons on a 2×2×2 mesh, with the empty bands raised by HSE06's shift. Tauc's line is fitted where α is 100,000 to 400,000 per cm. The index is at 1550 nm, from that spectrum alone. The index leaves out the defects' absorption, below the Tauc gap or under 0.25 eV in r²SCAN. From that cut up to the foot of the range of Tauc's fit, or to 0.2 eV above the cut if that is higher, ε₂ is capped by a curve of Tauc's form, (1 − cut/E)², which is scaled to meet the spectrum there, so that ε₂ falls to zero with no step. That shape is a choice. The index's standard error holds the cut and the cap still. A nearly gapless cell's index can be a fifth from the others'. In plain r²SCAN the mean gap of the cells is 0.50 eV at Γ, but 0.27 eV on the spectrum's mesh, so a gap at Γ can overstate a cell's band gap.", "check_against_measurements": {"summary": "Against measurements on chalcogenide films and glasses, this method's mean error, and its root-mean-square error in a change, were: density 3% low and 4% (32 cases, and 1 with no value); Young's modulus 14% low and 20% (32 cases); index 7% high and 11% (18 cases); dielectric constant κ 4% high and 24% (8 cases, and 2 with no value); Tauc gap 22% low and 29% (27 cases). Over amorphous materials of all sorts, they were 1% high and 2% for 50 bond lengths, and 1% high and 13% for 53 coordination numbers. Between like materials the Tauc gap did no better than predicting no change. There were too few cases to judge dielectric constant κ. No formation energy or thermal conductivity was compared. The check didn't have the cap on the spectrum, or our DFT code's relaxation, spectra and levels, so the errors with those are untested.", "properties": {"density": {"bar": "met", "least_change_taken_as_resolved": "10%"}, "Young's modulus": {"bar": "missed, with an error in a change of 20%, against a bar of 13% and 44% for predicting no change", "least_change_taken_as_resolved": "22%"}, "refractive index": {"bar": "missed, with an error in a change of 11%, against a bar of 3.5% and 22% for predicting no change", "least_change_taken_as_resolved": "13%"}, "mean bond length": {"bar": "missed, with an error in a change of 2.7% among films, against a bar of 2% and 22% for predicting no change", "least_change_taken_as_resolved": "4%"}, "mean coordination number": {"bar": "missed, with an error in a change of 13% (15% among films), against a bar of 10% and 69% for predicting no change", "least_change_taken_as_resolved": "17%"}}, "failed": {"Tauc gap, between like materials": "an error in a change of 29%, against a bar of 9% and 24% for predicting no change"}}, "density_g_per_cm3": {"mean": 5.027, "standard_error": 0.028, "cells": 6}, "youngs_modulus_gpa": null, "refractive_index": {"mean": 3.803, "standard_error": 0.032, "cells": 6}, "static_dielectric_constant": null, "tauc_gap_ev": {"mean": 0.769, "standard_error": 0.033, "cells": 6}, "mean_coordination": {"mean": 3.563, "standard_error": 0.009, "cells": 6}, "mean_bond_length_angstrom": {"mean": 2.47, "standard_error": 0.002, "cells": 6}, "formation_energy_ev_per_atom": {"mean": -0.148, "standard_error": 0.003, "cells": 6}, "reuss_lower_bound_on_youngs_modulus_gpa": null, "neighbours": {"Ga": {"Ga": {"number": 0.053, "median_distance_angstrom": 2.469}, "Ge": {"number": 1.36, "median_distance_angstrom": 2.45}, "Se": {"number": 2.588, "median_distance_angstrom": 2.472}}, "Ge": {"Ga": {"number": 0.527, "median_distance_angstrom": 2.45}, "Ge": {"number": 2.66, "median_distance_angstrom": 2.48}, "Se": {"number": 0.765, "median_distance_angstrom": 2.466}}, "Se": {"Ga": {"number": 1.536, "median_distance_angstrom": 2.472}, "Ge": {"number": 1.172, "median_distance_angstrom": 2.466}}}, "spectrum": {"note": "Near and below the gap it includes the defect states that so fast a quench leaves. There one cell's transition can dominate, and so coarse a mesh can exaggerate it.", "photon_energy_ev": [0.3, 0.8, 1.3, 1.8, 2.3, 2.8, 3.3, 3.8], "epsilon_2": [0.0, 3.578, 4.847, 7.02, 9.39, 11.432, 13.165, 13.589]}, "each_cells_hse06_gap_between_levels_at_gamma_ev": [0.967, 0.811, 0.908, 0.39, 0.642, 0.77], "hse06_shift_of_the_spectrum_ev": 0.322, "each_cells_refractive_index": [3.768, 3.773, 3.738, 3.773, 3.954, 3.81], "notes_on_the_results": {"why_null": "Values of youngs_modulus_gpa, reuss_lower_bound_on_youngs_modulus_gpa and static_dielectric_constant that aren't known to be sound are left out.", "remarks": ["Cell 3 gave no response to a field. As VASP had left it, its gap in r²SCAN is under 0.25 eV, which is too narrow for a finite field.", "Cell 4 gave no response to a field. As VASP had left it, its gap in r²SCAN is under 0.25 eV, which is too narrow for a finite field.", "HSE06's highest filled and lowest empty levels at Γ may be a defect's.", "HSE06's shift is how much further apart it puts the six levels on each side of the gap, on average, than r²SCAN does.", "Tauc's line is fitted to the cells' mean r²SCAN spectrum of independent electrons, raised by HSE06's shift, where α is 100,000 to 400,000 cm⁻¹.", "The cells that have a spectrum have a mean density of 5.027 g/cm³.", "These cells' mean spectrum absorbs at the index's wavelength (α is about 40,000 cm⁻¹, before any cap), so that figure is the real part.", "The index depends on the place and the shape of its cut. With a linear ramp from 0.2 eV below the cut to 0.2 eV above it, in place of the cap, it would be 3.998."]}, "run_times": ["melt and quench on a learned NEP in LAMMPS, and an anneal on PET-MAD-S 1.6, 6 runs (96 to 104 atoms): 1,112 to 1,477 s each on 4 vCPUs (AMD EPYC).", "r²SCAN+rVV10 relaxation in our DFT code, 6 runs (96 to 104 atoms): 65 to 351 s each on 8 vCPUs (AMD EPYC).", "r²SCAN optical spectrum and HSE06 levels in our DFT code, 6 runs (96 to 104 atoms): 87 to 184 s each on 16 vCPUs (AMD EPYC, Intel Xeon)."]}